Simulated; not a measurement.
{"formula": "Rb2CdZnP2", "space_group": "P-6m2", "property": "spin–orbit splittings at the band edges", "method": {"name": "r²SCAN with spin–orbit coupling", "program": "dft", "known_error": "In our tests on 11 semiconductors with no atom heavier than tellurium, r²SCAN's split-off energies were typically 5% under the measured ones (in Carrier and Wei, arXiv:cond-mat/0403409), while its gaps are usually too narrow, and its spin splittings have had only one test against measurement (Sakano et al., arXiv:1205.3005)."}, "notes": ["The bands, and so the gap, were made self-consistent with spin–orbit coupling, with no atom moved."], "caution": "The crystal's structure or ground state is in some doubt; see the notes after the results.", "structure": {"cell": {"a": 4.254, "c": 10.621}, "sites": [["Rb", "2g", 0, 0, 0.2523], ["Cd", "1c", "1/3", "2/3", 0], ["Zn", "1f", "2/3", "1/3", 0.5], ["P", "1d", "1/3", "2/3", 0.5], ["P", "1e", "2/3", "1/3", 0]], "relaxed_in": "r²SCAN+rVV10", "starting_structure": "a calculated one from the Open Quantum Materials Database"}, "values": {"r²SCAN_gap_without_the_coupling_eV": 0.53, "r²SCAN_gap_with_the_coupling_eV": 0.51, "valence_top_at": "Γ", "conduction_bottom_at": "Γ", "valence_spin_splitting_meV": 0, "valence_spin_splitting_coefficient_α_eV_Å": "under 0.05", "conduction_spin_splitting_meV": 0, "conduction_spin_splitting_coefficient_α_eV_Å": "under 0.05"}, "ground_state": {"method": "r²SCAN+rVV10", "program": "dft", "energy_above_hull_meV_per_atom": 41, "magnetic_order": "none"}, "notes_on_the_results": {"notes": ["Without the coupling, neither edge is a threefold level that lies clear of the other bands, so no split-off energy is given.", "Spins at the valence edge: the band's two branches lie within 1 meV of each other. Near Γ they have no splitting that is linear in k, or one with a coefficient under 0.05 eV Å.", "Spins at the conduction edge: the band's two branches lie within 1 meV of each other. Near Γ they have no splitting that is linear in k, or one with a coefficient under 0.05 eV Å.", "The remaining notes are on the crystal's structure and ground state.", "In r²SCAN+rVV10, a gap as narrow as this crystal's is often half the real one, or less."]}, "run_times": {"this_property": ["r²SCAN single point, 2 runs (6 atoms): 8 s (81 k-points) and 17 s (324 k-points) on 4 vCPUs (Intel Xeon).", "r²SCAN single point with band energies, 2 runs (6 atoms, 192 k-points): 12 s (bands at 3 k-points) and 30 s (bands at 87 k-points) on 4 vCPUs (Intel Xeon).", "r²SCAN+SOC single point with band energies (6 atoms, 147 k-points, with a search for the band edges over many further k-points): 17 s on 16 vCPUs (Intel Xeon).", "Together these used 9.0 vCPU-minutes."]}}